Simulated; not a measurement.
{"formula": "YbAgGe", "space_group": "P-62m", "property": "phonon-limited electrical resistivity", "method": {"name": "An attempt at harmonic phonons and their coupling to the electrons by linear response in r²SCAN, without spin–orbit coupling, and then at the Boltzmann equation, whose result our own script scales to the converged plasma energy", "program": "dft", "known_error": "In our tests it gave 0.35 to 1.6 times the measured resistivities of 37 compounds, and typically 0.85 times, but no crystal in those tests has f electrons among its bands."}, "notes": ["The DFT code relaxed the crystal again in r²SCAN, where its volume is the same. Linear response gave its harmonic phonons and their coupling to the electrons, on a mesh that stands for a supercell 14 Å wide. The electrons' smearing of 0.4 eV, with which the phonons were calculated, can hide a weak charge-density wave. For the sums over the Fermi surface, the phonons and their coupling were interpolated onto a much denser mesh.", "The remaining notes are on the crystal's structure and ground state.", "r²SCAN binds trivalent Yb too weakly, by about 0.6 eV for each Yb atom beyond its usual error, and divalent YbCl₂ by 0.4, in our tests against measurement. It also puts Yb's filled 4f levels too high, which narrows the gap of a compound of divalent Yb or closes it."], "caution": "Some of these results are doubtful; see the notes after them.", "values": {"resistivity_300K_microohm_cm": null}, "structure": {"cell": {"a": 7.108, "c": 4.239}, "sites": [["Yb", "3f", 0.4215, 0, 0], ["Ag", "3g", 0.7535, 0, 0.5], ["Ge", "1a", 0, 0, 0], ["Ge", "2d", "1/3", "2/3", 0.5]], "relaxed_in": "r²SCAN", "starting_structure": "a measured one from the Crystallography Open Database"}, "ground_state": {"method": "r²SCAN", "program": "dft", "energy_above_hull_meV_per_atom": 0, "magnetic_order": "ferromagnetic", "kind_of_order_is_decided_in_this_method": false}, "notes_on_the_results": {"notes": ["No value is given. The ground state has moments, which a run in PBEsol didn't keep, and this calculation is of the crystal without them.", "The run's numbers follow all the same. They may be far off.", "By the Boltzmann equation, phonons give a perfect crystal 35.9 μΩ cm at 300 K, as the inverse of its mean conductivity. It is 47.7 in the plane of a and b, and 24.0 along c.", "Carriers, in r²SCAN: a plasma energy of 3.04 eV, 1.01 states per eV per atom at the Fermi level, and a root mean square speed of 0.27 × 10⁶ m/s. The plasma energy is a root mean square over directions. It is 2.67 in the plane of a and b, and 3.68 along c. The density of states is averaged over much less than 0.1 eV, and a mean over that range differs from it.", "Scattering: λ = 0.27, and λ_tr = 0.29 with each collision counted by how much it turns the current. Half of λ_tr comes from phonons under 10.9 meV. The lifetime, by Drude's formula, is 14.7 fs.", "In μΩ cm, the resistivity is 1207 λ_tr over the square of the plasma energy in eV, times 0.98 for how fully 300 K excites the phonons, and times 0.97 for the rest: the current favours the states that scatter least, and the bands change within kT of the Fermi level. With only the temperature and the phonons' excitation changed, as in Ziman's formula, it rises by 0.348% per K at 300 K, and falls to 7.04 μΩ cm at 77 K, where that formula errs high. Half of the resistivity at 77 K comes from phonons under 10.1 meV.", "The mean free path, weighted by the current, is 5.10 nm. A square wire 8 nm wide along c, the best of three directions at right angles, would have 30.7 μΩ cm, if its walls scatter every electron diffusely. Wires in other directions may differ: in our two tests on cubic metals, they gave up to 7% more in NiAl, and about twice as much in ReO₃.", "By Drude's formula, the resistivity is scaled from the plasma energy on the Fermi surface's mesh to the converged one. The mean free path isn't scaled, and its change with the mesh isn't given. With an eighth of the points on the mesh for the Fermi surface, the resistivity comes out 2% lower, and changes by up to 5% along single directions, and the wire's differs by 1%. That is usually mostly the coarser mesh's own error, and no error bar. The full mesh's density of states is within 3% of the converged one. There were 2 runs, in which the phonons' mesh, the k-points and the Fermi surface's mesh stood for supercells of the following widths. At 13, 38 and 102 Å, the interpolated phonons lacked their usual correction, and λ was 0.26. The run at 14, 28 and 100 Å gave this result. The usual correction of the interpolated phonons, from a finer mesh of k-points, couldn't be had, so they are interpolated plainly, which can put λ a fifth or more off.", "r²SCAN treats the f electrons of Yb as ordinary band electrons, which is wrong where they are nearly localised. Their repulsion, which is left out, makes them heavier and scatters the carriers, so the real resistivity may be several times higher. Semilocal functionals put Yb's filled 4f levels too high, which makes metals of some of its compounds that are really insulators, and this may be one. Spin–orbit coupling is left out, which may matter with Yb.", "The remaining notes are on the crystal's structure and ground state.", "The magnetic order is undecided, since the lowest states are too close to rank with confidence. DFT often gives a metal weak moments that the real one lacks, so this one's may not be real.", "Spin–orbit coupling takes the ground state's density of states at the Fermi level from 1.73 to 2.12 per eV per atom. So large a change may come from a sharp peak, and is then unreliable.", "Spin–orbit coupling takes the ground state's largest spin moment from 0.39 to 0.24 μB."]}, "run_times": {"this_property": ["r²SCAN single point, 2 runs (9 atoms): 14 s (96 k-points) and 34 s (588 k-points) on 4 vCPUs (Intel Xeon).", "r²SCAN relaxation (9 atoms, 243 k-points, 4 steps): 23 s on 4 vCPUs (Intel Xeon 6975P-C).", "r²SCAN DFPT electron–phonon coupling with its ground state, Boltzmann resistivity and Eliashberg equations, 2 runs (9 atoms): 3.0 h (128 k-points, 16-point q-mesh, 5,488-point fine k- and q-mesh) and 3.3 h (324 k-points, 12-point q-mesh, 6,144-point fine k- and q-mesh) on 60 vCPUs.", "Together these used 378 vCPU-hours."]}}